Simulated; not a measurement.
{"formula": "Mg2Rh5ZnB2", "space_group": "P4/mbm", "property": "Bader charges", "method": {"name": "r²SCAN, with Bader's analysis of the density", "program": "our DFT code", "known_error": "In our tests on over 100 crystals, our DFT code's and VASP's mean charges of an element differed by 0.01 e in the median, and by about 0.3 e at most, in perchlorates, where our DFT code's match a calculation with all the electrons."}, "notes": ["Sites are numbered by element in the order of the structure's list, and are given only where an element's atoms differ by 0.05 e or more.", "A Bader charge is not an oxidation state: in a salt it's usually smaller, and in an alloy it also counts how the atoms share the space.", "Our own script averages the atoms' charges, and gives any maximum of the density on a bond between two like atoms of a non-metal or metalloid to those atoms.", "Electrons between the atoms, as in an electride, count as an atom's unless the density has a maximum there."], "structure": {"cell": {"a": 9.329, "c": 2.907}, "sites": [["Mg", "4g", 0.1761, 0.6761, 0], ["Rh", "2c", 0, 0.5, 0.5], ["Rh", "8j", 0.071, 0.2162, 0.5], ["Zn", "2a", 0, 0, 0], ["B", "4g", 0.3727, 0.8727, 0]], "relaxed_in": "r²SCAN", "starting_structure": "a calculated one from the Materials Cloud three-dimensional crystals database, as copied in the data set Massive Atomic Diversity"}, "values": {"mean_charges_e": {"Mg": 1.63, "Rh": -0.71, "Zn": 0.29, "B": 0.01}, "charges_of_unlike_sites_e": {"Rh1": -0.67, "Rh2": -0.73}, "mean_basin_volumes_Å3": {"Mg": 5.3, "Rh": 18.1, "Zn": 11.2, "B": 7.2}}, "ground_state": {"method": "r²SCAN", "program": "our DFT code", "energy_above_hull_meV_per_atom": 0, "magnetic_order": "none"}, "run_times": {"this_property": ["Our DFT code, r²SCAN single point with Bader charges (20 atoms, 352 k-points): 21 s on 16 vCPUs (AMD EPYC)."]}}